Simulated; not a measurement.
{"formula": "Bi2Cu(SeO3)4", "space_group": "P2_1/c", "property": "relaxed structure and formation energy", "method": {"name": "r²SCAN", "program": "dft", "known_error": "On oxides and halides in our tests, it missed measured formation enthalpies by 0.07 eV per atom and volumes by 1% on average. Its competing phases and elements may have used any of our builds. Put on one zero, their energies agreed within 0.13 meV per atom in nine of ten, but about one magnetic run in fifty ended in another state."}, "notes": ["A learned potential took the relaxation's first steps, and DFT finished it. No distortion of lower symmetry was looked for, except any that an order of spins or orbitals brings, so the crystal may be unstable against one.", "The values with spin–orbit coupling rest on a further run, with no atom moved and the spins started along c. All the others leave it out. In our tests on four compounds of Pb, formation energies lay 0.12 eV per atom below measured enthalpies on average without the coupling, and 0.03 below with it.", "The hull is built from a list of measured and predicted phases of these elements, in the same method. Most of those were relaxed by a learned potential and then loosely by DFT, which in a few left the potential's cell as it was.", "In our tests the cohesive energies of 22 transition metals missed by 0.4 eV per atom on average, and a compound carries its elements' errors in proportion.", "Without spin–orbit coupling, which lowers free atoms of Tl, Pb, Bi and Po, the cohesive energy is too high.", "A label such as Se1 counts that element's sites, in the structure's order.", "r²SCAN binds monovalent Cu in oxides too weakly against divalent Cu and the metal, by about 0.1 eV for each Cu atom in our test against measurement. So it makes Cu₂O unstable against CuO and Cu, though the real one is stable.", "r²SCAN can choose the wrong magnetic order, or give one to a crystal that really has none."], "caution": "Some of these results are doubtful; see the notes after them.", "structure": {"cell": {"a": 4.437, "b": 15.987, "c": 8.222, "beta": 95.18}, "sites": [["Bi", "4e", 0.4932, 0.2282, 0.9579], ["Cu", "2a", 0, 0, 0], ["Se", "4e", 0.0262, 0.6281, 0.8714], ["Se", "4e", 0.4494, 0.5707, 0.2569], ["O", "4e", 0.0509, 0.2194, 0.5239], ["O", "4e", 0.0724, 0.1496, 0.8265], ["O", "4e", 0.2084, 0.0245, 0.2143], ["O", "4e", 0.3291, 0.5714, 0.4476], ["O", "4e", 0.4064, 0.6499, 0.8856], ["O", "4e", 0.4583, 0.1764, 0.2389]], "relaxed_in": "r²SCAN", "before_relaxation": {"source": "a calculated one from the Materials Project", "space_group": "P2_1/c", "cell": {"a": 4.393, "b": 15.868, "c": 8.215, "beta": 95.2}, "sites": [["Bi", "4e", 0.4992, 0.2276, 0.9596], ["Cu", "2a", 0, 0, 0], ["Se", "4e", 0.026, 0.6264, 0.8705], ["Se", "4e", 0.4472, 0.5709, 0.2551], ["O", "4e", 0.046, 0.2194, 0.5237], ["O", "4e", 0.0666, 0.149, 0.8288], ["O", "4e", 0.2054, 0.0243, 0.2165], ["O", "4e", 0.3309, 0.5717, 0.4481], ["O", "4e", 0.4134, 0.6475, 0.8885], ["O", "4e", 0.4603, 0.1776, 0.2394]]}}, "values": {"formation_energy_eV_per_atom": -0.985, "energy_above_hull_meV_per_atom": 0, "cohesive_energy_eV_per_atom": 3.76, "band_gap_eV": 1.77, "gap_is_direct": false, "least_direct_gap_eV": 1.84, "density_g_per_cm3": 5.66, "volume_Å3_per_atom": 15.29, "magnetic_order": "antiferromagnetic", "kind_of_order_is_decided_in_this_method": false, "net_moment_μB_per_formula_unit": 0.0, "formation_energy_with_spin_orbit_eV_per_atom": -0.927, "band_gap_with_spin_orbit_eV": 1.74, "dimensions_of_bonding": 3, "is_polar": false, "nearest_neighbours_Å": {"Se–O": 1.68, "Cu–O": 1.93, "Bi–O": 2.24}, "neighbours": {"Bi": "7 O at 2.24 to 2.72 Å [2 more O at 3.14 to 3.16 Å]", "Cu": "4 O (2 at 1.93 and 2 at 1.95 Å) [CuO₄ square]", "Se1 and Se2": "3 O at 1.68 to 1.74 Å [SeO₃ trigonal pyramid]", "O1": "1 Se at 1.74 Å and 2 Bi at 2.24 and 2.62 Å", "O2 and O5": "1 Se at 1.68 to 1.72 Å and 1 Bi at 2.36 to 2.42 Å (Se–O–Bi 110 to 131°)", "O3": "1 Se at 1.69 Å and 1 Cu at 1.95 Å (Se–O–Cu 124°)", "O4": "1 Se at 1.70 Å, 1 Cu at 1.93 Å (Se–O–Cu 120°) and 1 Bi at 2.72 Å", "O6": "1 Se at 1.74 Å and 2 Bi at 2.35 and 2.47 Å"}, "lowest_mixture_of_other_formulas": [{"formula": "Bi2(SeO3)3", "space_group": "P2_1/c", "share_of_atoms": 0.737, "formation_energy_eV_per_atom": -1.053, "structure_is_from": "the Materials Project"}, {"formula": "CuSeO3", "space_group": "Pbca", "share_of_atoms": 0.263, "formation_energy_eV_per_atom": -0.789, "structure_is_from": "the Materials Project"}], "energy_above_that_mixture_meV_per_atom": -1}, "notes_on_the_results": {"notes": ["Through its 7 O, Bi shares edges with 2 Se, and corners with 4 Bi, 1 Cu and 3 Se. Through its 4 O, Cu shares corners with 2 Bi and 4 Se. Through its 3 O, Se1 shares an edge with 1 Bi, and corners with 2 Bi. Through its 3 O, Se2 shares an edge with 1 Bi, and corners with 1 Bi and 2 Cu.", "The formation energy is relative to rhombohedral Bi, fcc Cu, trigonal Se and O₂ molecules.", "Another structure of this formula, one from the Materials Project in space group P2_1/c too, lies 1 meV per atom below the crystal, which counts as a tie, and its volume is about 2% larger.", "The magnetic order is undecided, since the lowest states are too close to rank with confidence.", "The gap depends on the order: in r²SCAN and on the same k-points, another state, with a net moment of 1.0 μB per formula unit, has a gap that is 0.12 eV narrower.", "The band gap is indirect, from a point near k = (0.29, 0.03, 0.07) to the zone-boundary point k = (0, 0.5, 0). The least direct gap lies at the zone-boundary point k = (0, 0.5, 0). Here k is in the reciprocal axes of the conventional cell.", "Without a U, the gap in r²SCAN of a compound with moments on an open d shell can be several times too narrow."]}, "run_times": {"relaxation_and_ground_state": ["The learned potential PET-MAD, first guess at the structure, which DFT may not use (38 atoms): 17 s on 4 vCPUs (AMD EPYC).", "r²SCAN single point, 16 runs (spin-polarised): from 16 s (38 atoms, 16 k-points, light settings) to 59 s (38 atoms, 72 k-points) on 16 vCPUs (AMD EPYC), summing to 8.3 min.", "r²SCAN single point (38 atoms, 16 k-points, light settings): 24 s on 4 vCPUs (AMD EPYC).", "r²SCAN relaxation (38 atoms, 16 k-points, spin-polarised, 8 steps): 59 s on 16 vCPUs (AMD EPYC).", "r²SCAN single point with band energies, 4 runs (38 atoms, spin-polarised): from 25 s (12 k-points, bands at 15 k-points) to 2.0 min (72 k-points, bands at 72 k-points) on 16 vCPUs (AMD EPYC), summing to 4.8 min.", "r²SCAN+SOC single point with band energies (38 atoms, 12 k-points, bands at 15 k-points): 6.7 min on 16 vCPUs (AMD EPYC).", "Together these used 5.6 vCPU-hours."]}}